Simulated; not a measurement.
{"formula": "Na3Ca3AlP4", "space_group": "P6_3mc", "property": "lattice thermal conductivity", "of": {"temperature_K": 600}, "method": {"name": "the phonons' Boltzmann equation with three-phonon, four-phonon and isotope scattering, and wave-like tunnelling between branches, on forces from r²SCAN", "program": "The DFT code, phono3py 4.13 and FourPhonon 1.3, with our own scripts for the force constants", "known_error": "In our test of r²SCAN near 300 K on 7 crystals with such strongly damped phonons, it was typically a factor of 1.4 from the measured value, and mostly too low."}, "notes": ["The conductivity is a mean over directions, for the perfect lattice as it is at 0 K, whether or not that survives to this temperature.", "The force constants were fitted to the forces in 64 randomly displaced supercells, with Born charges found by perturbation theory with r²SCAN.", "The strongest bonds set the cubic forces' share, which says little of a loosely held atom.", "The carriers' medians are weighted by the heat that each mode carries, and that of the free path needn't be the product of the other two. These medians follow whichever modes still carry the heat, so more scattering can raise them.", "Branches are counted from the lowest at each wavevector.", "The phonons' mesh has 343 wavevectors, and a listed mode's share of the heat is that of all its equivalent wavevectors together. The modes nearest Γ also stand for the longer waves that the mesh misses, so their shares, and those of the lowest frequencies, depend on the mesh.", "Tunnelling between branches is in the conductivity, and is left out of the shares of the heat and of the medians.", "An element's sites are numbered in the order in which the structure lists them.", "Wavevectors q are in the reciprocal axes of the conventional cell.", "The remaining notes are on the crystal's structure and ground state.", "The gap in r²SCAN is typically 20 to 30% too narrow, by our tests."], "caution": "Some of these results are doubtful; see the notes after them.", "values": {"conductivity_W_per_m_K": 1.1, "conductivity_by_axis_W_per_m_K": {"a": 1.1, "b": 1.1, "c": 1.2}, "isotopically_pure_conductivity_W_per_m_K": 1.1, "conductivity_in_100_nm_grains_W_per_m_K": 1.0, "frequency_below_which_heat_is_carried_in_100_nm_grains_cm-1": {"50%": 53, "90%": 195}, "percent_of_heat_by_the_lowest_three_branches_in_100_nm_grains": 74, "lattice_thermal_diffusivity_mm2_per_s": 0.64, "isochoric_heat_capacity_MJ_per_m3_K": 1.75, "heat_carriers": {"median_free_path_nm": 14, "median_speed_km_per_s": 3.2, "median_lifetime_ps": 4.1, "percent_of_heat_capacity_that_carries_half_the_heat": 0.35}, "frequency_below_which_heat_is_carried_cm-1": {"50%": 48, "90%": 177}, "percent_of_heat_by_frequency_cm-1": {"0 to 25": 14, "25 to 50": 38, "50 to 75": 26, "75 to 100": 3, "100 to 125": 2, "125 to 150": 3, "150 to 175": 3, "175 to 200": 2, "200 to 225": 2, "225 to 250": 3, "over 250": 3}, "percent_of_heat_by_branch": {"1": 24, "2": 26, "3": 28, "4": 1, "5": 1, "6": 0, "7 to 66": 20}, "modes_that_carry_the_most_heat": [{"branch": 3, "at": "q = (1/7, 0, 1/7)", "equivalent_wavevectors": 12, "frequency_cm-1": 53, "speed_km_per_s": 5.4, "lifetime_ps": 4.4, "percent_of_heat": 8.6}, {"branch": 3, "at": "q = (1/7, 0, 0)", "equivalent_wavevectors": 6, "frequency_cm-1": 36, "speed_km_per_s": 5.8, "lifetime_ps": 6.5, "percent_of_heat": 7.5}, {"branch": 1, "at": "q = (1/7, 0, 0)", "equivalent_wavevectors": 6, "frequency_cm-1": 20, "speed_km_per_s": 3.2, "lifetime_ps": 18, "percent_of_heat": 6.4}, {"branch": 2, "at": "q = (1/7, 0, 1/7)", "equivalent_wavevectors": 12, "frequency_cm-1": 34, "speed_km_per_s": 3.6, "lifetime_ps": 6.7, "percent_of_heat": 5.9}, {"branch": 3, "at": "q = (0, 0, 1/7)", "equivalent_wavevectors": 2, "frequency_cm-1": 44, "speed_km_per_s": 6.3, "lifetime_ps": 9.8, "percent_of_heat": 5.9}, {"branch": 1, "at": "q = (1/7, 0, 1/7)", "equivalent_wavevectors": 12, "frequency_cm-1": 30, "speed_km_per_s": 3.1, "lifetime_ps": 6.3, "percent_of_heat": 4.1}, {"branch": 2, "at": "q = (1/7, 0, 0)", "equivalent_wavevectors": 6, "frequency_cm-1": 20, "speed_km_per_s": 3.2, "lifetime_ps": 10.0, "percent_of_heat": 3.6}, {"branch": 2, "at": "q = (1/7, 1/7, 1/7)", "equivalent_wavevectors": 12, "frequency_cm-1": 45, "speed_km_per_s": 3.3, "lifetime_ps": 4.7, "percent_of_heat": 2.7}], "heat_capacity_weighted_anharmonic_linewidth_percent_of_frequency": 6.1, "cubic_forces_at_classical_thermal_displacements_percent_of_harmonic": 28, "four_phonon_percent_of_heat_carrying_phonons_scattering": 14, "tunnelling_percent_of_conductivity": 39}, "structure": {"cell": {"a": 9.158, "c": 7.025}, "sites": [["Na", "6c", 0.1357, 0.8643, 0], ["Ca", "6c", 0.474, 0.526, 0.3301], ["Al", "2b", "1/3", "2/3", 0.7096], ["P", "2b", "1/3", "2/3", 0.0546], ["P", "6c", 0.1919, 0.8081, 0.603]], "relaxed_in": "r²SCAN", "starting_structure": "a measured one from the Crystallography Open Database"}, "ground_state": {"method": "r²SCAN", "program": "dft", "energy_above_hull_meV_per_atom": 0, "magnetic_order": "none"}, "notes_on_the_results": {"notes": ["The conductivity would be 11% higher without four-phonon scattering, and unchanged in the relaxation-time approximation.", "Our own correction for the longest sound waves, which phono3py's mesh samples poorly, gives 12% of the conductivity.", "The grains' walls are taken to scatter every phonon. The conductivity in grains includes 0.44 W/(m K) of tunnelling, which was calculated again with the walls' scattering added to the modes' widths.", "Tunnelling isn't calculated again for the mean values without four-phonon scattering and with one isotope of each element, but is held at 0.44 W/(m K).", "By the fitted force constants, the lowest optical mode at Γ is 91 cm⁻¹, with 51% of its kinetic energy on Ca, 26% on Na and 23% on P (16% on P1); and the lowest mode of the waves that double the cell, at M, is 54 cm⁻¹, moving the atoms mostly along c, with 38% of its kinetic energy on Ca, 30% on P (22% on P2) and 26% on Na. A mode can be low because its atoms are heavy, so these shares needn't show which atom is held most loosely.", "At 600 K its phonons are strongly damped. Heat then also shifts their frequencies, which is left out, and can change the value by a third or more.", "A separate calculation of its harmonic spectrum, by frozen waves, found no imaginary mode at its own wavevectors."]}, "run_times": {"this_property": ["Drawing of randomly displaced supercells: 2 s on 4 vCPUs (AMD EPYC).", "r²SCAN single point, 68 runs: from 10 s (88 atoms, 2 k-points) to 46 s (110 atoms, 2×2×2 k-mesh) on 16 vCPUs, summing to 20 min.", "r²SCAN DFPT permittivity and Born charges with their ground state (22 atoms, 36 k-points, further k-points of its own for the field's response): 50 s on 16 vCPUs (AMD EPYC).", "phono3py and FourPhonon, phonon Boltzmann transport with three-phonon scattering and randomly sampled four-phonon processes, after a fit of force constants to given forces (22 atoms, 343 three-phonon q-points): 2.8 min on 16 vCPUs (AMD EPYC).", "Together these used 6.3 vCPU-hours."]}}